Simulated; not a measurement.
{"formula": "Cu2Si2As3P", "space_group": "C2", "property": "plasma frequency and Fermi velocity", "method": {"name": "r²SCAN", "program": "The DFT code and BoltzTraP2 26.3.1", "known_error": "In our tests on 28 metals, its plasma frequencies missed the measured ones by 13% in the median and were mostly too high, most of all in the magnets Fe and FeSn, at 1.7 and 2.6 times the measured."}, "notes": ["BoltzTraP2 interpolated the bands from 1020 irreducible k-points. The sums over the Fermi surface are at 300 K, without spin–orbit coupling. The plasma frequency is Drude's, unscreened. All electrons are taken to have one mean free path λ, which isn't calculated. Correlations that make electrons heavier are left out."], "structure": {"cell": {"a": 11.76, "b": 5.566, "c": 5.33, "beta": 115.96}, "sites": [["Cu", "4c", 0.1161, 0, 0.8551], ["Si", "4c", 0.1247, 0.518, 0.3803], ["As", "2a", 0, 0.2647, 0], ["As", "4c", 0.2493, 0.2653, 0.7608], ["P", "2b", 0, 0.7556, 0.5]], "relaxed_in": "r²SCAN", "starting_structure": "a calculated one from the Open Quantum Materials Database"}, "values": {"plasma_frequency_eV": 3.6, "rms_fermi_velocity_1e5_m_per_s": 4.39, "resistivity_times_mean_free_path_1e-16_ohm_m2": 18.5, "lowest_plasma_frequency_eV": 3.53, "highest_plasma_frequency_eV": 3.65, "resistivity_times_mean_free_path_along_best_axis_1e-16_ohm_m2": 17.7, "resistivity_times_mean_free_path_along_worst_axis_1e-16_ohm_m2": 19.6}, "ground_state": {"method": "r²SCAN", "program": "dft", "energy_above_hull_meV_per_atom": 51, "magnetic_order": "none"}, "notes_on_the_results": {"notes": ["The plasma frequency is 3.65 eV at 29° from the normal to the ab plane, 3.63 along b and 3.53 at 10° from [10−1], with a root mean square of 3.60. On their own k-mesh, these sums have 0.51 states per eV and atom at the Fermi level.", "The resistivity times λ is 17.7 × 10⁻¹⁶ Ω m² along b, 18.4 normal to the ab plane and 19.6 along a, with a harmonic mean of 18.5."]}, "run_times": {"this_property": ["r²SCAN single point with band energies, 5 runs (8 atoms, 288 k-points): from 15 s (bands at 139 k-points) to 43 s (bands at 1,020 k-points) on 16 vCPUs (AMD EPYC), summing to 2.0 min.", "BoltzTraP2, band interpolation and Boltzmann transport, 3 runs (8 atoms, 3 bands): from 6 s (139 irreducible k-points) to 10 s (1,020 irreducible k-points) on 4 vCPUs (AMD EPYC), summing to 22 s.", "Together these used 34 vCPU-minutes."]}}